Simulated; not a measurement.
{"formula": "C18H24N4O8S2", "space_group": "P-1", "property": "electric field gradients and quadrupole couplings", "method": {"name": "r²SCAN+rVV10", "program": "dft", "known_error": "In our tests on 74 crystals, 83 quadrupole couplings of various elements lay typically 10% from the measured ones, and within 25% four times in five, though small ones can be far off."}, "notes": ["The gradients are for atoms at rest. Vzz is the tensor's principal value of largest size. A coupling is the size of eQVzz/h, for the isotope's tabulated quadrupole moment Q (Stone, IAEA, INDC(NDS)-0833, 2021). A site's number counts its element's sites in the structure's order.", "Our tests had no ²H, and no ¹⁴N in a molecule. Where water or a CH₃, NH₃ or NH₄ group turns, a measured coupling is an average, and can be far smaller.", "The remaining notes are on the crystal's structure and ground state.", "In a crystal of molecules, the gap in r²SCAN+rVV10 was typically 35 to 45% narrower than by G₀W₀ in our tests."], "values": {"sites": {"C1": {"Vzz_1e21_V_per_m2": 2.42, "asymmetry": 0.3}, "C2": {"Vzz_1e21_V_per_m2": -2.16, "asymmetry": 0.36}, "C3": {"Vzz_1e21_V_per_m2": 3.04, "asymmetry": 0.33}, "C4": {"Vzz_1e21_V_per_m2": 1.68, "asymmetry": 0.05}, "C5": {"Vzz_1e21_V_per_m2": -2.58, "asymmetry": 0.31}, "C6": {"Vzz_1e21_V_per_m2": -2.05, "asymmetry": 0.33}, "C7": {"Vzz_1e21_V_per_m2": 3.19, "asymmetry": 0.15}, "C8": {"Vzz_1e21_V_per_m2": -2.36, "asymmetry": 0.46}, "C9": {"Vzz_1e21_V_per_m2": 3.41, "asymmetry": 0.13}, "H1": {"Vzz_1e21_V_per_m2": 2.87, "asymmetry": 0.08, "isotope": "2H", "quadrupole_coupling_size_MHz": 0.198, "highest_NQR_line_MHz": 0.153}, "H2": {"Vzz_1e21_V_per_m2": 2.19, "asymmetry": 0.16, "isotope": "2H", "quadrupole_coupling_size_MHz": 0.151, "highest_NQR_line_MHz": 0.119}, "H3": {"Vzz_1e21_V_per_m2": 2.77, "asymmetry": 0.03, "isotope": "2H", "quadrupole_coupling_size_MHz": 0.191, "highest_NQR_line_MHz": 0.145}, "H4": {"Vzz_1e21_V_per_m2": 2.68, "asymmetry": 0.04, "isotope": "2H", "quadrupole_coupling_size_MHz": 0.185, "highest_NQR_line_MHz": 0.14}, "H5": {"Vzz_1e21_V_per_m2": 2.82, "asymmetry": 0.04, "isotope": "2H", "quadrupole_coupling_size_MHz": 0.195, "highest_NQR_line_MHz": 0.148}, "H6": {"Vzz_1e21_V_per_m2": 2.73, "asymmetry": 0.11, "isotope": "2H", "quadrupole_coupling_size_MHz": 0.189, "highest_NQR_line_MHz": 0.147}, "H7": {"Vzz_1e21_V_per_m2": 2.97, "asymmetry": 0.15, "isotope": "2H", "quadrupole_coupling_size_MHz": 0.205, "highest_NQR_line_MHz": 0.161}, "H8": {"Vzz_1e21_V_per_m2": 3.56, "asymmetry": 0.14, "isotope": "2H", "quadrupole_coupling_size_MHz": 0.246, "highest_NQR_line_MHz": 0.193}, "H9": {"Vzz_1e21_V_per_m2": 2.87, "asymmetry": 0.06, "isotope": "2H", "quadrupole_coupling_size_MHz": 0.198, "highest_NQR_line_MHz": 0.152}, "H10": {"Vzz_1e21_V_per_m2": 3.57, "asymmetry": 0.14, "isotope": "2H", "quadrupole_coupling_size_MHz": 0.247, "highest_NQR_line_MHz": 0.194}, "H11": {"Vzz_1e21_V_per_m2": 2.99, "asymmetry": 0.11, "isotope": "2H", "quadrupole_coupling_size_MHz": 0.207, "highest_NQR_line_MHz": 0.161}, "H12": {"Vzz_1e21_V_per_m2": 2.87, "asymmetry": 0.04, "isotope": "2H", "quadrupole_coupling_size_MHz": 0.198, "highest_NQR_line_MHz": 0.151}, "O1": {"Vzz_1e21_V_per_m2": 12.2, "asymmetry": 0.19, "isotope": "17O", "quadrupole_coupling_size_MHz": 7.54, "highest_NQR_line_MHz": 2.25}, "O2": {"Vzz_1e21_V_per_m2": -13.5, "asymmetry": 0.78, "isotope": "17O", "quadrupole_coupling_size_MHz": 8.33, "highest_NQR_line_MHz": 2.28}, "O3": {"Vzz_1e21_V_per_m2": 12.6, "asymmetry": 0.29, "isotope": "17O", "quadrupole_coupling_size_MHz": 7.77, "highest_NQR_line_MHz": 2.29}, "O4": {"Vzz_1e21_V_per_m2": 12.1, "asymmetry": 0.2, "isotope": "17O", "quadrupole_coupling_size_MHz": 7.47, "highest_NQR_line_MHz": 2.22}, "N1": {"Vzz_1e21_V_per_m2": 3.38, "asymmetry": 0.77, "Vzz_axis": "at 87° to the line to its nearest atom, an H", "isotope": "14N", "quadrupole_coupling_size_MHz": 1.67, "highest_NQR_line_MHz": 1.58}, "N2": {"Vzz_1e21_V_per_m2": -3.71, "asymmetry": 0.72, "Vzz_axis": "at 89° to the line to its nearest atom, an H", "isotope": "14N", "quadrupole_coupling_size_MHz": 1.83, "highest_NQR_line_MHz": 1.7}, "S": {"Vzz_1e21_V_per_m2": 1.33, "asymmetry": 0.17, "isotope": "33S", "quadrupole_coupling_size_MHz": 2.23, "highest_NQR_line_MHz": 1.12}}}, "structure": {"cell": {"a": 7.294, "b": 7.917, "c": 9.672, "alpha": 75.25, "beta": 75.66, "gamma": 82.45}, "sites": [["C", "2i", 0.0517, 0.4413, 0.4559], ["C", "2i", 0.0453, 0.7394, 0.1135], ["C", "2i", 0.0372, 0.7049, 0.5498], ["C", "2i", 0.1046, 0.3817, 0.8547], ["C", "2i", 0.1961, 0.9656, 0.1131], ["C", "2i", 0.2402, 0.4792, 0.3767], ["C", "2i", 0.22, 0.7342, 0.474], ["C", "2i", 0.3133, 0.8719, 0.022], ["C", "2i", 0.3225, 0.621, 0.3865], ["H", "2i", 0.0404, 0.2061, 0.3841], ["H", "2i", 0.0918, 0.0848, 0.7597], ["H", "2i", 0.042, 0.5156, 0.8462], ["H", "2i", 0.1846, 0.3496, 0.9408], ["H", "2i", 0.2032, 0.3727, 0.7517], ["H", "2i", 0.2152, 0.0833, 0.1434], ["H", "2i", 0.2752, 0.6397, 0.9664], ["H", "2i", 0.3246, 0.1201, 0.5482], ["H", "2i", 0.2863, 0.846, 0.4799], ["H", "2i", 0.4015, 0.9792, 0.6668], ["H", "2i", 0.4552, 0.8887, -0.0432], ["H", "2i", 0.4658, 0.6462, 0.3253], ["O", "2i", 0.2669, 0.344, 0.1515], ["O", "2i", 0.3043, 0.0757, 0.6543], ["O", "2i", 0.394, 0.1681, 0.355], ["O", "2i", 0.443, 0.5786, 0.8043], ["N", "2i", 0.0313, 0.881, 0.1676], ["N", "2i", 0.2169, 0.7332, 0.024], ["S", "2i", 0.3754, 0.345, 0.2594]], "relaxed_in": "r²SCAN+rVV10", "starting_structure": "a measured one from the Crystallography Open Database"}, "ground_state": {"method": "r²SCAN+rVV10", "program": "dft", "energy_above_hull_meV_per_atom": 163, "magnetic_order": "none"}, "notes_on_the_results": {"notes": ["By Löwdin's projections, N1's p orbital along the axis of Vzz holds 1.17 electrons, and the two across it 1.40 each on average; N2's p orbital along the axis of Vzz holds 1.46 electrons, and the two across it 1.25 each on average. These counts move charge from anions to cations, so they compare only between sites with like neighbours, and to about 0.03 electron. In our tests such counts followed large changes of a gradient, but not always those of about 10%."]}, "run_times": {"this_property": ["r²SCAN+rVV10 single point with electric field gradients (56 atoms, 75 k-points): 21 s on 16 vCPUs (AMD EPYC).", "r²SCAN+rVV10 single point (56 atoms, 75 k-points): 29 s on 16 vCPUs (AMD EPYC).", "Together these used 13 vCPU-minutes."]}}